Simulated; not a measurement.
{"material": "amorphous Si₉₀Mg₁₀ oxynitride with 16% N", "nominal_atomic_percent": {"Mg": 3.62, "N": 10.2, "O": 53.56, "Si": 32.62}, "how_its_cells_were_made": "The learned potential PET-MAD-S 1.6 cooled 6 melts of about 98 atoms (starting temperature 3700 to 4300 K) at 82 to 95 K/ps, with its pressure corrected to DFT's, to 45% of their starting temperature, and then to 300 K in a few ps. VASP, in r²SCAN+rVV10 without spin, then relaxed each glass's atoms and volume at 0 K. Springs kept the hot anions from pairing. So fast a quench leaves more disorder than a real glass has, and the composition may really crystallise or unmix.", "cell": "Number 3 of 6. One cell's values scatter about the glass's.", "atoms_in_the_cell": {"Mg": 4, "N": 10, "O": 53, "Si": 32}, "structure": {"method": "A learned potential's quench, last relaxed in r²SCAN+rVV10 by our DFT code.", "cubic_cell_side_angstrom": 10.736, "positions_angstrom": {"Mg": [[7.74, 5.93, 1.67], [6.53, 4.47, 10.2], [2.81, 9.29, 10.13], [0.15, 5.83, 1.62]], "N": [[4.91, 5.62, 9.74], [10.24, 10.42, 2.97], [7.55, 9.88, 3.67], [6.42, 4.24, 8.08], [6.84, 7.65, 5.58], [1.98, 4.09, 4.55], [0.6, 10.67, 7.09], [0.14, 2.42, 1.83], [5.98, 1.92, 3.25], [6.43, 7.66, 1.55]], "O": [[9.34, 4.69, 2.0], [0.28, 3.66, 6.73], [6.48, 4.27, 1.54], [5.37, 6.23, 3.72], [0.87, 9.24, 1.03], [2.55, 2.02, 2.89], [6.33, 2.24, 6.06], [7.88, 6.71, 3.67], [1.82, 4.49, 1.93], [5.7, 10.28, 1.71], [0.06, 5.91, 5.59], [3.26, 8.31, 5.51], [10.06, 3.65, 4.23], [4.2, 4.06, 2.95], [0.11, 8.16, 7.07], [9.48, 6.2, 8.01], [3.74, 0.16, 10.37], [3.94, 2.34, 5.16], [10.4, 7.5, 2.4], [4.14, 2.54, 9.25], [1.35, 6.16, 7.92], [4.05, 6.34, 1.48], [9.36, 8.72, 4.81], [6.66, 4.74, 5.35], [9.64, 3.89, 9.05], [5.3, 0.07, 4.61], [5.17, 9.17, 7.21], [0.82, 9.49, 9.42], [3.74, 4.42, 7.48], [2.58, 6.44, 3.65], [4.54, 8.37, 10.62], [4.18, 8.41, 3.05], [8.71, 1.89, 2.55], [5.16, 6.58, 7.2], [2.34, 2.23, 0.34], [4.9, 2.35, 0.9], [1.64, 8.9, 3.57], [2.13, 2.18, 7.72], [8.52, 3.57, 6.57], [2.07, 4.23, 9.45], [0.13, 5.85, 10.27], [8.17, 5.67, 10.41], [2.62, 8.87, 7.95], [9.16, 0.49, 5.58], [9.84, 0.28, 0.37], [1.46, 1.54, 5.23], [2.51, 6.89, 10.19], [6.91, 9.63, 10.22], [7.25, 7.95, 8.29], [9.27, 8.62, 10.13], [3.23, 0.1, 6.52], [8.72, 10.05, 8.04], [9.62, 1.68, 7.93]], "Si": [[5.06, 5.21, 8.11], [5.45, 3.19, 2.18], [3.01, 3.34, 8.43], [6.14, 7.85, 7.11], [0.03, 6.55, 7.08], [1.02, 9.23, 7.82], [2.82, 4.89, 3.26], [5.95, 9.02, 0.67], [7.85, 8.27, 4.35], [10.47, 9.59, 10.64], [5.39, 1.71, 4.86], [9.41, 5.44, 9.46], [6.92, 3.68, 6.6], [9.7, 3.23, 7.58], [1.58, 5.75, 9.45], [9.95, 0.98, 1.87], [4.13, 6.72, 10.63], [2.91, 8.01, 3.96], [6.16, 0.12, 3.17], [5.1, 7.18, 2.43], [9.65, 3.29, 2.69], [3.83, 1.7, 10.61], [0.41, 4.33, 5.24], [3.66, 9.3, 6.71], [1.87, 0.98, 6.68], [1.75, 2.78, 1.69], [9.13, 10.27, 4.26], [6.64, 6.19, 4.7], [0.35, 8.92, 2.59], [9.65, 0.31, 7.12], [8.01, 9.08, 9.15], [2.51, 2.47, 4.45]]}}, "density": {"method": "The volume that VASP's r²SCAN+rVV10 gave after the learned potential's quench.", "known_error": "It was 4% from the measured density (root mean square) in 45 oxide glasses and dense films.", "g_per_cm3": 2.66}, "thermal_conductivity": {"method": "Calculated by the harmonic theory of Allen and Feldman, in r²SCAN+rVV10 without spin, by our plane-wave PAW DFT code. That relaxed the cell's atoms again at its volume, to 0.003 eV/Å, and found its force constants by perturbation theory, at 500 eV and Γ. They were interpolated to 4×4×4 wavevectors, with the long-ranged forces of the Born charges. A mode's diffusivity sums its couplings to the others by the heat flux, and we gave that sum's delta function a Gaussian's standard deviation of 1.6 meV, which is four spacings of the lower half of the modes. The modes have Bose–Einstein statistics, and the structure is frozen at every temperature. Anharmonicity, the long free paths of sound waves, any electrons' heat and a film's interfaces are left out.", "known_error": "It usually reads low, and it failed its check on films. For about 55 bulk oxide glasses at room temperature, it gave a median 0.8 of the measured value, and 0.65 to 1.1 for eight in ten. About a quarter of those were measured as diffusivities, which we multiplied by our own heat capacities. For 19 oxide and nitride films the median was 0.8 too, but that range was 0.5 to 1.6, and it predicted the changes between one laboratory's films no better than assuming none. In–Zn and In–Ga–Zn oxides read 0.45 to 0.75, and no oxide of Hf or Zr could be checked. Other temperatures are nearly unchecked, and the cold values can be much lower still, as Si₃N₄'s was at 100 K.", "at_300_k_w_per_m_k": 1.08, "along_x_y_and_z_at_300_k_w_per_m_k": [0.981, 1.13, 1.13], "by_temperature_w_per_m_k": {"100 K": 0.492, "150 K": 0.718, "200 K": 0.877, "250 K": 0.992, "300 K": 1.08, "400 K": 1.2, "500 K": 1.27, "600 K": 1.32}}, "dielectric_response": {"method": "Perturbation theory in r²SCAN+rVV10 by our DFT code, on a shifted 2×2×2 mesh, with the ions' part from the harmonic modes at Γ. One soft mode can dominate that part in a cell.", "known_error": "These weren't themselves checked against measurements. In 356 oxide cells both constants were a median 2% above those of a method in VASP, whose static constant erred by about 25% against measured oxides. That one was 1.6 to 1.8 times too high for five of nine films with much La or Zr, and only 0.4 to 0.6 of the four highest measured constants, those of Nb₂O₅, SrTa₂O₆, LaLuO₃ and a bismuth borate.", "electronic_dielectric_constant": 2.61, "static_dielectric_constant": 5.42, "mean_born_charges_e": {"Mg": 2.12, "N": -2.01, "O": -1.71, "Si": 3.2}}, "run_times": ["r²SCAN+rVV10 relaxation, perturbation theory with a field and Allen–Feldman sums in our DFT code (99 atoms): 405 s on 16 vCPUs (AMD EPYC)."]}